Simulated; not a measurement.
{"material": "amorphous As₂₉Se₄₄Te₂₇", "family": "selector and phase-change alloys", "design": {"base": "Se", "second": "As", "second_percent": 29, "third": "Te", "third_percent": 27, "fourth": null, "fourth_percent": 0}, "nominal_atomic_percent": {"As": 29.0, "Se": 44.0, "Te": 27.0}, "method": "A learned potential (a NEP) cooled 6 melts of about 100 atoms (starting temperature 1200 K) at 0.7 K/ps, under 0.3 GPa, and another, PET-MAD, annealed them. r²SCAN+rVV10 then relaxed each glass's atoms and volume at 0 K. The melts were cooled under a load, which was chosen to bring six trial glasses near their measured densities. So fast a quench leaves more disorder than a real glass has, and the composition may really crystallise or unmix. VASP then calculated the cells in r²SCAN+rVV10 at one k-point, without spin. A cell counts as relaxed if no force is over 0.15 eV/Å. A learned potential proposes how the ions follow a strain or a field, and directions in which it slides are pinned. That can leave one cell's modulus a fifth too high. The moduli are Voigt's averages, an upper bound. Neighbours are counted within 0.4 Å of the sum of their covalent radii but not across four-membered rings, and their means are over the atoms. The mean bond length averages each kind of bond's median. The formation energy is from the elements' crystals and molecules, whose runs had their own cutoff and k-meshes, with no correction. The electrons' responses are plain r²SCAN's. The spectrum is of independent electrons on a finer mesh, with the empty bands raised by HSE06's shift. Tauc's line is fitted where α is 100,000 to 400,000 per cm. The index is at 1550 nm, from that spectrum alone. The index leaves out the defects' absorption, below the Tauc gap or under 0.25 eV in r²SCAN. A nearly gapless cell's index can be a fifth from the others'.", "check_against_measurements": {"summary": "Against measurements on chalcogenide films and glasses, this method's mean error, and its root-mean-square error in a change, were: density 3% low and 4% (32 cases, and 1 with no value); Young's modulus 14% low and 20% (32 cases); index 7% high and 11% (18 cases); dielectric constant κ 4% high and 24% (8 cases, and 2 with no value); Tauc gap 22% low and 29% (27 cases). Over amorphous materials of all sorts, they were 1% high and 2% for 50 bond lengths, and 1% high and 13% for 53 coordination numbers. Between like materials the Tauc gap did no better than predicting no change. There were too few cases to judge dielectric constant κ. No formation energy or thermal conductivity was compared.", "properties": {"density": {"bar": "met", "least_change_taken_as_resolved": "10%"}, "Young's modulus": {"bar": "missed, with an error in a change of 20%, against a bar of 13% and 44% for predicting no change", "least_change_taken_as_resolved": "22%"}, "refractive index": {"bar": "missed, with an error in a change of 11%, against a bar of 3.5% and 22% for predicting no change", "least_change_taken_as_resolved": "13%"}, "mean bond length": {"bar": "missed, with an error in a change of 2.7% among films, against a bar of 2% and 22% for predicting no change", "least_change_taken_as_resolved": "4%"}, "mean coordination number": {"bar": "missed, with an error in a change of 13% (15% among films), against a bar of 10% and 69% for predicting no change", "least_change_taken_as_resolved": "17%"}}, "failed": {"Tauc gap, between like materials": "an error in a change of 29%, against a bar of 9% and 24% for predicting no change"}}, "remarks": ["Tauc's line is fitted to the cells' mean r²SCAN spectrum of independent electrons, raised by that much, where α is 100,000 to 400,000 cm⁻¹."], "density_g_per_cm3": {"mean": 4.822, "standard_error": 0.024, "cells": 6}, "youngs_modulus_gpa": {"mean": 15.816, "standard_error": 0.375, "cells": 6}, "refractive_index": {"mean": 3.335, "standard_error": 0.024, "cells": 4}, "static_dielectric_constant": {"mean": 16.147, "standard_error": 0.264, "cells": 2}, "tauc_gap_ev": {"mean": 1.105, "standard_error": 0.037, "cells": 4}, "mean_coordination": {"mean": 2.323, "standard_error": 0.009, "cells": 6}, "mean_bond_length_angstrom": {"mean": 2.523, "standard_error": 0.003, "cells": 6}, "formation_energy_ev_per_atom": {"mean": 0.022, "standard_error": 0.003, "cells": 6}, "reuss_lower_bound_on_youngs_modulus_gpa": 14.534, "neighbours": {"As": {"As": {"number": 0.115, "median_distance_angstrom": 2.508}, "Se": {"number": 2.437, "median_distance_angstrom": 2.428}, "Te": {"number": 0.471, "median_distance_angstrom": 2.666}}, "Se": {"As": {"number": 1.606, "median_distance_angstrom": 2.428}, "Se": {"number": 0.068, "median_distance_angstrom": 2.376}, "Te": {"number": 0.322, "median_distance_angstrom": 2.594}}, "Te": {"As": {"number": 0.506, "median_distance_angstrom": 2.666}, "Se": {"number": 0.525, "median_distance_angstrom": 2.594}, "Te": {"number": 1.074, "median_distance_angstrom": 2.799}}}, "spectrum": {"note": "Near and below the gap it includes the defect states that so fast a quench leaves.", "photon_energy_ev": [0.1, 0.6, 1.1, 1.6, 2.1, 2.6, 3.1, 3.6, 4.1], "epsilon_2": [0.0, 5.012, 1.506, 3.474, 7.751, 10.755, 12.106, 11.683, 10.582]}, "notes_on_the_results": {"remarks": ["Cell 3 gave no response to a field. Its gap in r²SCAN is under 0.25 eV, which is too narrow for a finite field.", "Cell 4 gave no response to a field. Its gap in r²SCAN is under 0.25 eV, which is too narrow for a finite field.", "HSE06's highest filled and lowest empty levels at Γ, which may be a defect's, lie 0.95, 1.27, 0.38, 0.19 eV apart in the cells. It puts the six levels on each side of the gap 0.40 eV further apart, on average, than r²SCAN does.", "The cells' own indices are 3.329, 3.279, 3.335, 3.398, and those cells' mean density is 4.831 g/cm³."]}, "run_times": ["melt and quench on a learned NEP in LAMMPS, and an anneal on PET-MAD-S 1.6, 6 runs (97 to 103 atoms): 964 to 1,048 s each on 4 vCPUs (AMD EPYC).", "r²SCAN+rVV10 relaxation in VASP, 6 runs (97 to 103 atoms): 1,009 to 3,220 s each on 16 vCPUs (AMD EPYC).", "r²SCAN response to a field in VASP, 2 runs (97 to 103 atoms): 2,682 to 3,964 s each on 16 vCPUs (AMD EPYC).", "r²SCAN+rVV10 force constants in VASP, 2 runs (97 to 103 atoms): 658 to 696 s each on 16 vCPUs (AMD EPYC).", "r²SCAN+rVV10 elastic constants in VASP, 6 runs (97 to 103 atoms): 920 to 1,542 s each on 16 vCPUs (AMD EPYC, Intel Xeon).", "HSE06 levels in VASP, 4 runs (97 to 103 atoms): 161 to 224 s each on 16 vCPUs (AMD EPYC, Intel Xeon).", "r²SCAN optical spectrum in VASP, 4 runs (97 to 103 atoms): 492 to 1,169 s each on 16 vCPUs (AMD EPYC).", "r²SCAN response to a field in VASP, with no result, 2 runs: 104 to 169 s each on 16 vCPUs (AMD EPYC)."]}